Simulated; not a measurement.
{"material": "amorphous SiO₂/largely crystalline HfO₂ with an oxide layer of 50% Gd and 50% Ti", "family": "dipole layers between amorphous silica and largely crystalline hafnia", "design": {"dopant": "Gd", "codopant": "Ti", "share": 50}, "added_cations_1e14_per_cm2": {"Gd": 3.63, "Ti": 3.63}, "method": "Learned potentials made this structure. NEP89 quenched the two films, and PET-MAD relaxed them, and then, with every mass set to 25 u, melted the middle of the stack at 5000 K, held it at 3200 K for 4.5 ps, cooled it to 1400 K in 9 ps and then to 100 K, and relaxed it. r²SCAN in VASP at 420 eV (PAW, Γ point, dipole correction) then relaxed it for up to 12 steps, towards 0.12 eV/Å. Atoms tagged 0 stayed where the potentials put them, and those tagged 2 moved as one body. A threshold shift is the vacuum step of a blank, which is the same stack with a layer of HfO₂, less this stack's. The learned potential is poor for open 4f shells, so it melted Y in place of Gd, and only the DFT relaxation tells the two apart. There Gd is trivalent, with its 4f electrons held in the core, so their levels are left out of the gap. Our DFT code has no PAW file of Eu, Gd or Yb with 4f in the core, so VASP calculated these cells. The undoped ones are our DFT code's.", "check_against_measurements": "This method missed its check: for six elements, differences between mean shifts were 0.32 V off, where 0.25 was allowed and predicting no change gives 0.44. That supports a large change's direction, and not its size. The other quantities are unchecked. Measured with Gd alone, in other stacks: about −0.35 V from a cap of unknown dose, though +0.11 V without the gate's silicon overlayer (Caraveo-Frescas et al., Applied Physics Letters, 2012). Measured with Ti alone, in other stacks: about +0.25 V for 1 nm of its oxide (Maeng et al., Applied Physics Letters 96, 082905, 2010).", "limits": "There is no silicon channel, gate metal or fixed charge, and the layer was put at the interface by hand. The potentials have no explicit long-range electrostatics. PET-MAD's energies favour large dipoles more than r²SCAN's do, so it probably exaggerates differences between layers. The slab's free faces can set its gap. The melt's height is fixed by an assumed volume for each oxide, which the added thickness mostly repeats.", "note": "This is one small glass. Its step scatters from glass to glass by 0.6 to 1.2 V, depending on the layer, so only the mean of many is a prediction. A state's shares are of its weight inside VASP's PAW spheres, and another division would give other shares.", "zero_of_the_shifts": "The blank only adds HfO₂ to HfO₂, which should shift nothing, yet its vacuum step lies 0.26 ± 0.05 V from that of the stack with no layer, for an unknown cause. So the zero of these shifts is unsure by about that much, and those from the blank were mostly more negative than the measured ones.", "threshold_shift_of_all_cells_V": {"mean": -0.309, "standard_error": 0.072, "cells": 126, "mean_from_the_stack_with_no_layer": -0.04}, "r2SCAN": {"vacuum_step_hafnia_less_silica_eV": 0.426, "slab_gap_eV": 1.842, "highest_filled_state_shares": {"Si": 0.0, "O": 0.93, "Hf": 0.07, "Gd": 0.0, "Ti": 0.0}, "lowest_empty_state_shares": {"Si": 0.01, "O": 0.12, "Hf": 0.0, "Gd": 0.0, "Ti": 0.87}, "threshold_shift_V": -2.027, "largest_force_left_eV_per_angstrom": 0.202, "dopants": {"Gd": {"effective_coordination_number": 5.56, "oxygen_bond_angstrom": 2.309, "share_of_its_oxygens_on_Si": 0.48, "share_of_its_oxygens_on_Hf": 0.52}, "Ti": {"effective_coordination_number": 4.94, "oxygen_bond_angstrom": 1.912, "share_of_its_oxygens_on_Si": 0.53, "share_of_its_oxygens_on_Hf": 0.42}}, "Si_O_Si_bridges": 38, "oxygens_on_one_Si": 19, "O_O_bonds": 0}, "structure_from_the_learned_potentials": {"cell_angstrom": [10.5, 10.5, 29.0], "elements": "Si Si Si Si O Si O O O O O O O O Si O Si O O O O Si Si O Si O Si Si O Si O Si O O Si O O Si Si O Si O O O Si O Si O O O O O O O O Si O O O Si O O O O O O Si O O O Si O O O O Hf Hf Hf O O Hf O Hf O Hf O O Hf O O Hf Hf O O Hf Hf O O Hf Hf O O O O Hf O O Hf O Hf O O Hf O O O O O O O Hf O O O O Hf Hf O O O O O Hf Hf O O O O O O O O Hf Hf O Gd Ti O O O Ti O O O O O O Gd Ti O O Gd Gd O Ti O", "tags": "1011010101001010100110011001000000101001000111001101111100101101010111101222222221111221111221211111112211122121212122121112112122111222121222221111111111111111111111", "positions_angstrom": [[5.239, 1.162, 10.951], [0.029, 0.477, 6.219], [2.892, 1.289, 12.59], [1.483, 1.054, 9.9], [0.359, 4.674, 5.58], [9.183, 4.45, 11.207], [9.82, 3.483, 7.602], [8.474, 10.41, 12.605], [0.684, 6.24, 7.789], [6.787, 0.817, 11.029], [0.181, 1.954, 5.567], [3.672, 9.9, 7.871], [0.114, 5.122, 10.38], [10.15, 7.222, 5.591], [4.339, 3.89, 9.532], [7.643, 7.976, 5.669], [10.311, 6.193, 9.148], [6.54, 6.491, 7.467], [8.519, 3.264, 5.299], [4.638, 10.397, 10.126], [1.212, 8.673, 12.147], [5.299, 6.483, 8.479], [2.772, 0.63, 7.27], [9.116, 5.887, 17.767], [7.686, 9.974, 11.244], [7.267, 3.893, 7.521], [9.726, 9.904, 8.74], [4.914, 8.826, 15.12], [4.418, 3.445, 7.97], [9.18, 8.419, 6.095], [9.658, 9.838, 5.42], [4.358, 3.107, 6.4], [4.987, 6.878, 5.388], [2.139, 1.494, 8.498], [3.905, 4.398, 14.893], [1.559, 10.446, 6.427], [1.842, 5.865, 17.062], [0.732, 6.16, 6.159], [6.57, 6.749, 5.878], [5.159, 7.982, 9.107], [3.713, 6.039, 6.051], [9.44, 8.628, 7.714], [3.912, 6.239, 7.655], [5.036, 2.633, 10.301], [4.08, 9.17, 9.27], [10.416, 5.004, 15.524], [8.556, 4.02, 8.476], [9.779, 0.637, 7.664], [0.526, 1.885, 15.89], [7.647, 6.094, 15.0], [2.232, 6.563, 5.658], [0.563, 2.274, 10.305], [5.26, 5.283, 9.603], [0.151, 7.604, 9.919], [8.527, 3.477, 10.014], [1.274, 8.585, 10.571], [7.074, 5.351, 5.228], [8.817, 5.601, 8.799], [8.168, 5.49, 11.818], [9.993, 3.36, 5.99], [7.326, 4.041, 16.259], [2.328, 0.59, 11.174], [3.708, 4.437, 5.703], [0.692, 10.03, 9.628], [3.584, 1.677, 6.311], [2.273, 2.788, 12.492], [7.146, 3.866, 5.896], [2.839, 4.108, 10.145], [2.744, 8.475, 9.934], [8.662, 9.987, 9.902], [1.381, 5.799, 15.547], [5.812, 2.971, 5.666], [1.335, 9.807, 16.375], [0.806, 6.632, 23.719], [7.809, 6.632, 23.712], [4.309, 0.013, 22.241], [6.058, 2.678, 23.342], [7.808, 0.015, 22.243], [6.058, 4.148, 21.949], [9.56, 6.677, 21.756], [9.557, 2.677, 23.348], [0.908, 0.193, 20.05], [1.57, 8.992, 14.142], [2.965, 8.52, 18.711], [1.308, 9.464, 18.445], [6.059, 6.676, 21.756], [9.559, 4.149, 21.958], [4.352, 4.302, 18.485], [2.512, 5.21, 14.538], [4.289, 2.83, 20.007], [7.782, 9.489, 18.399], [7.809, 5.263, 22.239], [7.804, 3.825, 23.769], [7.749, 5.464, 20.041], [0.809, 5.265, 22.244], [7.727, 4.198, 18.254], [2.653, 3.278, 18.073], [4.363, 4.741, 16.443], [9.199, 7.039, 15.76], [2.544, 1.851, 19.7], [5.229, 5.114, 14.208], [7.888, 2.763, 19.794], [2.555, 1.429, 21.759], [2.557, 9.401, 21.958], [9.559, 1.622, 19.58], [0.722, 2.725, 19.74], [4.401, 9.973, 16.202], [0.806, 0.015, 22.245], [6.06, 1.426, 21.759], [6.163, 6.804, 19.654], [2.554, 6.68, 21.761], [6.289, 0.389, 18.124], [4.308, 5.264, 22.24], [6.288, 9.302, 14.318], [4.31, 6.63, 23.715], [5.88, 8.394, 18.463], [9.557, 9.4, 21.953], [4.309, 3.823, 23.767], [4.423, 0.255, 20.078], [6.059, 9.398, 21.952], [6.091, 1.686, 19.688], [7.909, 0.238, 20.098], [7.894, 8.024, 19.78], [0.808, 1.383, 23.72], [4.494, 5.618, 19.998], [9.528, 6.735, 19.634], [2.558, 2.677, 23.345], [9.6, 0.254, 17.994], [7.807, 9.074, 23.769], [0.805, 9.075, 23.77], [6.167, 5.702, 17.927], [10.366, 8.198, 18.678], [4.439, 9.755, 18.27], [2.557, 7.928, 23.346], [4.309, 9.072, 23.768], [0.808, 3.826, 23.772], [3.688, 2.822, 14.818], [7.808, 1.383, 23.718], [9.387, 3.08, 17.736], [4.307, 1.381, 23.714], [2.558, 4.15, 21.956], [9.558, 1.428, 21.762], [6.058, 7.926, 23.342], [9.557, 7.927, 23.342], [8.486, 0.906, 15.364], [9.103, 3.185, 15.454], [1.318, 3.645, 11.244], [3.543, 8.526, 14.265], [5.386, 7.402, 15.799], [2.342, 0.455, 13.848], [6.046, 5.668, 15.919], [8.693, 7.992, 13.952], [8.464, 8.709, 16.578], [10.155, 3.734, 12.289], [2.77, 0.645, 18.094], [7.032, 8.542, 11.464], [5.945, 3.136, 18.251], [7.058, 6.938, 12.928], [10.143, 0.335, 16.11], [10.23, 9.843, 14.512], [4.494, 1.203, 12.4], [0.71, 4.38, 18.169], [2.746, 1.302, 15.964], [0.536, 5.48, 20.023], [8.203, 9.785, 14.26], [0.777, 7.27, 15.032]]}, "structure_after_r2SCAN": {"cell_angstrom": [10.5, 10.5, 29.0], "elements": "Si Si Si Si O Si O O O O O O O O Si O Si O O O O Si Si O Si O Si Si O Si O Si O O Si O O Si Si O Si O O O Si O Si O O O O O O O O Si O O O Si O O O O O O Si O O O Si O O O O Hf Hf Hf O O Hf O Hf O Hf O O Hf O O Hf Hf O O Hf Hf O O Hf Hf O O O O Hf O O Hf O Hf O O Hf O O O O O O O Hf O O O O Hf Hf O O O O O Hf Hf O O O O O O O O Hf Hf O Gd Ti O O O Ti O O O O O O Gd Ti O O Gd Gd O Ti O", "tags": "1011010101001010100110011001000000101001000111001101111100101101010111101222222221111221111221211111112211122121212122121112112122111222121222221111111111111111111111", "positions_angstrom": [[5.399, 1.178, 10.892], [0.029, 0.477, 6.219], [3.017, 1.299, 12.524], [1.496, 1.048, 9.905], [0.359, 4.674, 5.58], [9.202, 4.403, 11.191], [9.82, 3.483, 7.602], [8.87, 10.292, 12.412], [0.684, 6.24, 7.789], [6.92, 0.817, 11.159], [0.181, 1.954, 5.567], [3.672, 9.9, 7.871], [0.145, 5.069, 10.36], [10.15, 7.222, 5.591], [4.428, 3.865, 9.534], [7.643, 7.976, 5.669], [10.322, 6.177, 9.16], [6.54, 6.491, 7.467], [8.519, 3.264, 5.299], [4.8, 10.421, 10.05], [1.413, 8.612, 12.12], [5.299, 6.483, 8.479], [2.772, 0.63, 7.27], [9.647, 5.694, 17.431], [7.792, 9.94, 11.242], [7.267, 3.893, 7.521], [9.726, 9.904, 8.74], [5.391, 8.678, 14.874], [4.418, 3.445, 7.97], [9.18, 8.419, 6.095], [9.658, 9.838, 5.42], [4.358, 3.107, 6.4], [4.987, 6.878, 5.388], [2.139, 1.494, 8.498], [4.44, 4.289, 14.569], [1.559, 10.446, 6.427], [2.517, 5.68, 16.774], [0.732, 6.16, 6.159], [6.57, 6.749, 5.878], [5.194, 7.987, 9.079], [3.713, 6.039, 6.051], [9.44, 8.628, 7.714], [3.912, 6.239, 7.655], [5.244, 2.636, 10.203], [4.149, 9.196, 9.259], [11.07, 4.834, 15.253], [8.556, 4.02, 8.476], [9.779, 0.637, 7.664], [1.052, 1.846, 15.622], [8.303, 5.834, 14.78], [2.232, 6.563, 5.658], [0.592, 2.279, 10.322], [5.28, 5.286, 9.593], [0.211, 7.58, 9.919], [8.559, 3.432, 9.994], [1.346, 8.565, 10.556], [7.074, 5.351, 5.228], [8.817, 5.601, 8.799], [8.222, 5.502, 11.702], [9.993, 3.36, 5.99], [7.814, 3.802, 15.951], [2.424, 0.599, 11.115], [3.708, 4.437, 5.703], [0.687, 10.027, 9.648], [3.584, 1.677, 6.311], [2.224, 2.721, 12.522], [7.146, 3.866, 5.896], [2.936, 4.018, 10.205], [2.798, 8.51, 9.88], [8.596, 9.994, 9.801], [1.975, 5.698, 15.285], [5.812, 2.971, 5.666], [1.86, 9.737, 16.108], [1.413, 6.426, 23.399], [8.417, 6.425, 23.392], [4.916, -0.194, 21.921], [6.665, 2.471, 23.022], [8.416, -0.192, 21.923], [6.666, 3.942, 21.629], [10.168, 6.47, 21.436], [10.165, 2.47, 23.028], [1.46, -0.019, 19.759], [2.023, 8.921, 14.066], [3.467, 8.312, 18.404], [1.831, 9.282, 18.145], [6.667, 6.469, 21.436], [10.166, 3.942, 21.638], [4.924, 4.091, 18.174], [3.113, 5.215, 14.22], [4.848, 2.639, 19.683], [8.29, 9.3, 18.158], [8.416, 5.056, 21.919], [8.412, 3.618, 23.449], [8.362, 5.247, 19.716], [1.416, 5.058, 21.924], [8.31, 3.968, 17.961], [3.269, 2.992, 17.684], [4.945, 4.521, 16.131], [9.721, 6.929, 15.564], [3.118, 1.64, 19.427], [5.806, 4.91, 13.894], [8.448, 2.564, 19.506], [3.162, 1.222, 21.439], [3.165, 9.194, 21.638], [10.122, 1.444, 19.308], [1.311, 2.51, 19.402], [4.898, 9.746, 16.017], [1.414, -0.192, 21.924], [6.668, 1.219, 21.439], [6.774, 6.574, 19.364], [3.162, 6.473, 21.441], [6.814, 0.187, 17.863], [4.916, 5.057, 21.92], [6.731, 9.301, 14.118], [4.917, 6.423, 23.394], [6.416, 8.185, 18.249], [10.165, 9.193, 21.633], [4.916, 3.616, 23.447], [5.003, 0.065, 19.805], [6.666, 9.191, 21.632], [6.648, 1.5, 19.396], [8.49, 0.05, 19.802], [8.494, 7.801, 19.464], [1.415, 1.176, 23.399], [5.116, 5.393, 19.682], [10.122, 6.518, 19.309], [3.166, 2.47, 23.024], [10.153, 0.061, 17.742], [8.414, 8.867, 23.449], [1.412, 8.868, 23.45], [6.752, 5.513, 17.602], [10.949, 7.935, 18.26], [4.963, 9.521, 18.047], [3.164, 7.721, 23.026], [4.916, 8.865, 23.448], [1.416, 3.619, 23.452], [4.077, 2.745, 14.433], [8.416, 1.176, 23.398], [9.915, 2.883, 17.443], [4.915, 1.174, 23.393], [3.166, 3.943, 21.635], [10.165, 1.222, 21.442], [6.666, 7.719, 23.022], [10.165, 7.72, 23.022], [9.003, 0.882, 15.121], [9.641, 3.151, 14.941], [1.38, 3.645, 11.254], [4.001, 8.438, 14.02], [5.996, 7.196, 15.277], [2.636, 0.367, 13.754], [6.678, 5.353, 15.65], [9.074, 7.881, 13.779], [8.879, 8.547, 16.343], [10.145, 3.699, 12.325], [3.325, 0.402, 17.879], [7.098, 8.53, 11.427], [6.521, 2.953, 17.968], [7.198, 6.94, 12.97], [10.616, 0.324, 15.891], [10.632, 9.676, 14.398], [4.596, 1.282, 12.28], [1.288, 4.142, 17.782], [3.27, 1.272, 15.825], [1.104, 5.256, 19.674], [8.658, 9.669, 14.105], [1.283, 7.161, 14.872]]}, "run_times": ["melt and quench of 2 cells with the learned potential PET-MAD, 64 runs (166 atoms): 3,699 to 5,642 s each on 4 vCPUs (AMD EPYC).", "r²SCAN relaxation in VASP, 128 runs (166 atoms): 1,316 to 18,866 s each on 16 vCPUs (AMD EPYC, Intel Xeon).", "HSE06 single point in VASP, 4 runs (166 atoms): 1,279 to 2,992 s each on 16 vCPUs (AMD EPYC, Intel Xeon)."]}